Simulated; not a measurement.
{"formula": "NaGe2N3", "space_group": "Cmc2_1", "property": "quasiparticle band gap", "method": {"name": "G₀W₀ from r²SCAN, without phonons or spin–orbit coupling, but for the values that name the coupling", "program": "dft", "known_error": "In our tests on 44 semiconductors without heavy atoms, none an oxide, G₀W₀ from r²SCAN missed the measured band gap by 0.15 eV on average, and was more often too wide."}, "notes": ["For the gap with spin–orbit coupling, each band edge is moved as the coupling moves it in r²SCAN.", "Excitons absorb light below this gap: by some tens of meV in a covalent semiconductor, by up to several tenths of an eV in an oxide, and by 1 to 4 eV where molecular ions or separate groups, such as NO₂⁻ or VO₄³⁻, hold them.", "The DFT code gives the quasiparticle levels, and our own scripts extrapolate them in plane waves and k-points and interpolate them onto a denser mesh of k-points.", "Coordinates of k are in the reciprocal axes of the conventional cell."], "structure": {"cell": {"a": 9.873, "b": 5.778, "c": 5.124}, "sites": [["Na", "4a", 0, 0.1623, 0], ["Ge", "8b", 0.1681, 0.3434, 0.4676], ["N", "4a", 0, 0.243, 0.5371], ["N", "8b", 0.2091, 0.3679, 0.1125]], "relaxed_in": "r²SCAN", "starting_structure": "a calculated one from the Materials Project"}, "values": {"band_gap_eV": 4.39, "gap_type": "indirect", "valence_top_at": "near k = (0.33, 0, 0.44)", "conduction_bottom_at": "Γ", "least_direct_gap_eV": 4.55, "least_direct_gap_at": "Γ", "numerical_error_eV": 0.06, "quasiparticle_weight_at_valence_top": 0.78, "quasiparticle_weight_at_conduction_bottom": 0.82, "gap_between_the_same_states_in_r²SCAN_eV": 3.08, "gap_between_the_same_states_with_bare_exchange_eV": 11.3, "band_gap_with_spin_orbit_eV": 4.39, "least_direct_gap_with_spin_orbit_eV": 4.55}, "ground_state": {"method": "r²SCAN", "program": "dft", "energy_above_hull_meV_per_atom": 0, "band_gap_eV": 3.08, "magnetic_order": "none"}, "notes_on_the_results": {"notes": ["On 48 k-points, with the screening and the empty bands cut off at 100 eV, G₀W₀'s gap is an unconverged 4.34 eV. Extrapolating the mesh, from 32 and 48 points, changes that by −0.01 eV. Extrapolating the basis, by runs with harder PAW files and cutoffs of up to 260 eV on a coarser mesh, and by a remainder that is fitted to higher cutoffs in small cells, changes it by +0.06 eV. An edge lies between the mesh's points, where the correction is interpolated. The numerical error is about ±0.06 eV, mostly from the basis.", "Spin–orbit coupling changes r²SCAN's gap by under 0.02 eV."]}, "run_times": {"this_property": ["G₀W₀@r²SCAN quasiparticle energies with their ground state, 6 runs (12 atoms): from 11 s (4 k-points, 384 bands, 100 eV screening cutoff) to 91 s (48 k-points, 384 bands, 100 eV screening cutoff) on 4 vCPUs (Intel Xeon), summing to 4.6 min.", "r²SCAN single point with band energies, 2 runs (12 atoms, 72 k-points): 9 s (bands at 17 k-points) and 11 s (bands at 2 k-points) on 4 vCPUs (Intel Xeon).", "r²SCAN+SOC single point with band energies (12 atoms, 72 k-points, with a search for the band edges over many further k-points): 11 s on 16 vCPUs (AMD EPYC).", "Together these used 23 vCPU-minutes."]}}